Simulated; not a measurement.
{"formula": "CaI2", "space_group": "P-3m1", "property": "relaxed structure and ground state", "method": {"name": "PBEsol", "program": "VASP 6.6.1", "in_general": "The crystal is relaxed with density functional theory in VASP, a plane-wave PAW code, using PBEsol, a GGA functional, with spin. DFT starts from a learned potential's guess (PET-MAD or PET-OMat) where that lies near the starting structure, and from the starting structure too where the guess goes far. A few collinear magnetic orders are tried wherever a moment survives, and the relaxation keeps the starting symmetry unless such an order lowers it. All this is at 0 K, for perfectly ordered crystals, without zero-point energy, spin–orbit coupling, a Hubbard U or long-range dispersion forces. VASP gives the energies, forces and stresses, and our own optimiser moves the atoms and the cell, with the stress corrected for the finite cutoff.", "caveats": ["Spin–orbit coupling, which is left out, may narrow this gap. In our tests on 207 iodides, pooled over methods from PBE and r²SCAN to hybrids and G₀W₀, it took 0.2 eV off the gap in the median, and up to 0.5."]}, "structure": {"cell": {"a": 4.434, "c": 7.093}, "sites": [["Ca", "1a", 0, 0, 0], ["I", "2d", "1/3", "2/3", 0.2482]], "relaxed_in": "PBEsol", "starting_structure": "a calculated one from the Materials Project", "before_relaxation": {"space_group": "P-3m1", "cell": {"a": 4.529, "c": 7.21}, "sites": [["Ca", "1a", 0, 0, 0], ["I", "2d", "1/3", "2/3", 0.2443]]}}, "values": {"volume_Å3_per_atom": 40.26, "density_g_per_cm3": 4.04, "formation_energy_eV_per_atom": -1.625, "band_gap_eV": 3.48, "least_direct_gap_eV": 4.18, "magnetic_order": "none"}, "measured": ["Measured at an unlisted temperature: a = 4.480 Å and c = 6.960 Å (Wyckoff, Crystal Structures, volume 1, 1963; COD 9009097). The relaxed volume is 0.2% smaller. Only the cell is compared, since that entry's coordinates are uncertain."], "notes_on_the_results": {"notes": ["Relaxed CaI₂: space group P-3m1, 3 atoms in the primitive cell, 40.26 Å³ per atom, 4.04 g/cm³", "Neighbours: Ca has 6 I at 3.11 Å [CaI₆ octahedron]. I has 3 Ca at 3.11 Å.", "The strongest bonds, judged by their lengths, form layers, and the shortest contact between those is I–I at 4.39 Å.", "Formation energy: −1.625 eV per atom, from fcc Ca (space group Fm-3m) and solid I₂ (space group Cmce).", "Magnetism: no moments survive from a start with parallel spins.", "Band gap (PBEsol): 3.48 eV, indirect, from Γ to M. The least direct gap is 4.18 eV, at a point near k = (0, 0.32, 0.16). Spin–orbit coupling, which is left out, may narrow this gap. In our tests on 207 iodides, pooled over methods from PBE and r²SCAN to hybrids and G₀W₀, it took 0.2 eV off the gap in the median, and up to 0.5. Here k is in the reciprocal axes of the conventional cell."]}, "run_times": {"this_calculation": ["VASP, PBEsol single point (3 atoms, 48 k-points, spin-polarised, light settings): 11 s on 16 vCPUs (Intel Xeon).", "The learned potential PET-OMat, finite-difference Hessian to precondition DFT's relaxation, 2 runs (3 atoms): 10 to 11 s each on 4 vCPUs (AMD EPYC).", "VASP, PBEsol relaxation, 2 runs (3 atoms): 34 s (240 k-points, 3 steps) and 37 s (48 k-points, 5 steps) on 16 vCPUs.", "VASP, PBEsol single point with band energies (3 atoms, 100 k-points, bands at 101 k-points): 20 s on 16 vCPUs (Intel Xeon).", "Together these used 29 vCPU-minutes."]}}